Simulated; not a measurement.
{"formula": "AgInCr4Se8", "space_group": "F-43m", "property": "dielectric response", "method": {"name": "r²SCAN finite displacements for the vibrations and the Born charges, by forces and Berry phases, and HSE06 perturbation theory for the electronic permittivity, at 0 K, in its magnetic order", "program": "dft", "known_error": "In our tests of this method on magnetic insulators in which HSE06 gave a value, most of them with a U, the electronic permittivity was typically 5% from the measured one (12 crystals, whose mean errors reached 10%), and the static one typically 7% (15, many measured at room temperature, whose mean errors reached 21%)."}, "notes": ["The indices and the reflectance, at normal incidence, hold well below the gap and above the vibrations, and the polarisability is by Clausius and Mossotti's relation.", "Tensors have x along a and y in the plane of a and b, and a Born tensor is that of the atom at its site's listed position, with a row for each direction of the field. An element's sites are numbered in the structure's order.", "The listed frequencies are harmonic, at Γ and transverse, with each degenerate set given once. Stability away from Γ wasn't calculated.", "The static permittivity is for a cell that keeps its shape, so it leaves out any part from a piezoelectric strain.", "The remaining notes are on the crystal's structure and ground state.", "r²SCAN can choose the wrong magnetic order, or give one to a crystal that really has none."], "caution": "Some of these results are doubtful; see the notes after them.", "values": {"static_permittivity": 11.6, "electronic_permittivity": 9.52, "ionic_permittivity": 2.13, "refractive_index": 3.09, "principal_refractive_indices": [3.086, 3.086, 3.086], "birefringence": 0.0, "reflectance_below_the_gap": 0.261, "electronic_polarisability_Å3_per_formula_unit": 55.3, "static_permittivity_tensor": [[11.6, 0, 0], [0, 11.6, 0], [0, 0, 11.6]], "electronic_permittivity_tensor": [[9.52, 0, 0], [0, 9.52, 0], [0, 0, 9.52]], "born_charges_e": [{"site": "Ag", "mean": 0.96}, {"site": "In", "mean": 3.08}, {"site": "Cr", "mean": 2.0, "tensor": [[2.0, 0.69, 0.69], [0.69, 2.0, 0.69], [0.69, 0.69, 2.0]]}, {"site": "Se1", "mean": -1.89, "tensor": [[-1.89, -0.17, -0.17], [-0.17, -1.89, -0.17], [-0.17, -0.17, -1.89]]}, {"site": "Se2", "mean": -1.12, "tensor": [[-1.12, 0.17, 0.17], [0.17, -1.12, 0.17], [0.17, 0.17, -1.12]]}], "infrared_active_frequencies_cm-1": [76, 87, 159, 184, 216, 258, 282], "permittivity_that_each_adds": [0.18, 0.12, 0.06, 0.16, 0.17, 1.38, 0.06], "other_optical_frequencies_cm-1": [90, 134, 144, 146, 210, 226, 230, 237, 290], "highest_polar_longitudinal_frequency_cm-1": 285}, "structure": {"cell": {"a": 10.78}, "sites": [["Ag", "4a", 0, 0, 0], ["In", "4c", 0.25, 0.25, 0.25], ["Cr", "16e", 0.6292, 0.6292, 0.6292], ["Se", "16e", 0.389, 0.389, 0.389], ["Se", "16e", 0.8613, 0.8613, 0.8613]], "relaxed_in": "r²SCAN", "starting_structure": "a calculated one from the Materials Project"}, "ground_state": {"method": "r²SCAN", "program": "dft", "energy_above_hull_meV_per_atom": 0, "magnetic_order": "ferromagnetic"}, "notes_on_the_results": {"notes": ["Perturbation theory here doesn't take r²SCAN with spin, so the electronic permittivity is HSE06's, on the same structure. The DFT code puts the error of ε∞ from its k-points at 0.39, or 4.1% of its mean, which is within the 5% that we allow.", "Of the 2.13 that the ions add to the mean permittivity, 1.38 comes from the vibration at 258 cm⁻¹ (kinetic energy 74% Cr and 25% Se), 0.18 from that at 76 cm⁻¹ (70% Ag and 24% Se) and 0.17 from that at 216 cm⁻¹ (72% Se and 26% In). The polar vibrations' mean frequency, weighted by what each adds and taken over inverse squares, is 165 cm⁻¹.", "The lowest optical vibration's kinetic energy is 70% Ag and 24% Se, and the highest one's 91% Cr.", "Where the gap without exact exchange is narrow or closed, as it is here, HSE06's electronic permittivity can be far off.", "A comparison in PBEsol, with a U of 2.8 eV on Cr, on the crystal relaxed again, gave no result. In PBEsol+U the gap is only 0.07 eV, under our limit of 0.1 eV, below which the response to a field may not be converged. That relaxation, and any run in PBEsol with phonons or Berry phases, count in this record's times, but not in its values.", "The remaining notes are on the crystal's structure and ground state.", "The gap depends on the magnetic order: on the k-points of the final runs in r²SCAN, an order with opposed spins at +6.9 meV per Cr has a gap about 0.5 eV wider than the given order's.", "Without a U, the gap in r²SCAN of a compound with moments on an open d shell can be several times too narrow."]}, "run_times": {"this_property": ["r²SCAN finite-difference Γ-point phonons with their ground state (14 atoms, 5×5×5 k-mesh, spin-polarised): 3.8 min on 16 vCPUs (AMD EPYC).", "r²SCAN single point with Berry-phase polarisation (14 atoms, 5×5×5 k-mesh, spin-polarised): 37 s on 4 vCPUs (AMD EPYC).", "r²SCAN single point with Berry-phase polarisation, 8 runs (14 atoms, 5×5×5 k-mesh, spin-polarised): 23 to 43 s each on 16 vCPUs (AMD EPYC), summing to 4.6 min.", "HSE06 single point (14 atoms, 3×3×3 k-mesh, spin-polarised): 64 s on 16 vCPUs (AMD EPYC).", "HSE06 DFPT permittivity and Born charges with their ground state (14 atoms, 3×3×3 k-mesh, 6×6×6 k-mesh for the field's response in a reduced basis, 2×2×2 k-mesh for the exact exchange in that response, spin-polarised): 25 min on 32 vCPUs (AMD EPYC).", "PBEsol+U single point, 13 runs (14 atoms, spin-polarised): from 5 s (16 k-points, light settings) to 54 s (3×3×3 k-mesh) on 4 vCPUs, summing to 4.9 min.", "PBEsol+U search for the lowest filling of the orbitals, 2 runs (14 atoms, 2×2×2 k-mesh, spin-polarised, light settings): 4 to 8 s each on 4 vCPUs.", "PBEsol+U relaxation, 2 runs (14 atoms, spin-polarised): 18 s (5×5×5 k-mesh, 2 steps) and 21 s (4×4×4 k-mesh, 5 steps) on 4 vCPUs (Intel Xeon 6975P-C).", "PBEsol+U single point with band energies, 3 runs (14 atoms, 7×7×7 k-mesh, spin-polarised): from 39 s (bands at 2 k-points) to 2.7 min (bands at 48 k-points) on 4 vCPUs (Intel Xeon), summing to 4.1 min.", "Together these used 16 vCPU-hours."]}}